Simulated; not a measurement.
{"formula": "LaZn6", "space_group": "Pnma", "property": "Bader charges", "method": {"name": "r²SCAN, with Bader's analysis of the density", "program": "our DFT code", "known_error": "In our tests on over 100 crystals, our DFT code's and VASP's mean charges of an element differed by 0.01 e in the median, and by about 0.3 e at most, in perchlorates, where our DFT code's match a calculation with all the electrons."}, "notes": ["Sites are numbered by element in the order of the structure's list, and are given only where an element's atoms differ by 0.05 e or more.", "A Bader charge is not an oxidation state: in a salt it's usually smaller, and in an alloy it also counts how the atoms share the space.", "Our own script averages the atoms' charges, and gives any maximum of the density on a bond between two like atoms of a non-metal or metalloid to those atoms.", "Electrons between the atoms, as in an electride, count as an atom's unless the density has a maximum there."], "structure": {"cell": {"a": 8.834, "b": 5.107, "c": 10.723}, "sites": [["La", "4c", 0.2364, 0.25, 0.058], ["Zn", "4c", 0.0749, 0.25, 0.5221], ["Zn", "4c", 0.1933, 0.25, 0.7475], ["Zn", "4c", 0.3672, 0.25, 0.3567], ["Zn", "4c", 0.4507, 0.25, 0.597], ["Zn", "8d", 0.0699, 0.0098, 0.31]], "relaxed_in": "r²SCAN", "starting_structure": "a calculated one from the Alexandria database"}, "values": {"mean_charges_e": {"La": 1.36, "Zn": -0.23}, "charges_of_unlike_sites_e": {"Zn1": -0.31, "Zn2": -0.26, "Zn3": -0.09, "Zn4": -0.31, "Zn5": -0.19}, "mean_basin_volumes_Å3": {"La": 21.9, "Zn": 16.5}}, "ground_state": {"method": "r²SCAN", "program": "our DFT code", "energy_above_hull_meV_per_atom": 63, "magnetic_order": "none"}, "run_times": {"this_property": ["Our DFT code, r²SCAN single point with Bader charges (28 atoms, 200 k-points): 44 s on 16 vCPUs (Intel Xeon)."]}}